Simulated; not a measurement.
{"formula": "V2Si2O7", "space_group": "Fd-3m", "property": "refractive index and optical absorption", "method": {"name": "r²SCAN+U by independent particles, moved to HSE06's gap, without excitons, local fields, phonons or spin–orbit coupling", "program": "dft", "known_error": "We have no test on magnets, and in our tests on 54 other crystals with direct gaps over 1.2 eV, it missed the refractive index measured below the gap by 3% on average."}, "notes": ["In a magnet one shift for all transitions is crude, and those within an ion's own shell, which colour many such crystals, are missing.", "The onsets share the error of HSE06's gap. In our tests on seven magnetic oxides of Ti or V, HSE06's gap was 0.9 to 2.2 eV wider than the measured one.", "Coordinates of k are in the reciprocal axes of the conventional cell.", "The remaining notes are on the crystal's structure and ground state.", "In our tests on oxides, the gap in r²SCAN with a U missed measured ones by 0.5 eV on average, and was about as often too wide as too narrow.", "r²SCAN+U can choose the wrong magnetic order, or give one to a crystal that really has none."], "values": {"refractive_index_at_long_wavelengths": 2.06, "electronic_permittivity": 4.26, "refractive_index_at_589_nm": 2.11, "abbe_number": 29, "onset_of_direct_absorption_at_1_per_μm_eV": 3.84, "onset_above_band_gap_eV": 0.2, "onset_of_direct_absorption_at_10_per_μm_eV": 5.14, "direct_absorption_at_589_nm_per_μm": 0, "efficiency_of_an_ideal_solar_cell_0.5_μm_thick_by_direct_absorption_percent": 0.2}, "structure": {"origin_choice": 2, "cell": {"a": 9.124}, "sites": [["V", "16c", 0, 0, 0], ["Si", "16d", 0.5, 0.5, 0.5], ["O", "8a", 0.125, 0.125, 0.125], ["O", "48f", 0.4226, 0.125, 0.125]], "relaxed_in": "r²SCAN+U (U = 1 eV on V)", "starting_structure": "a calculated one from the Alexandria database"}, "ground_state": {"method": "r²SCAN+U", "program": "dft", "energy_above_hull_meV_per_atom": 75, "magnetic_order": "ferromagnetic"}, "notes_on_the_results": {"notes": ["Every transition is moved up by 1.54 eV, which makes the least direct gap 3.65 eV, as in HSE06. That is also its band gap, to within 0.02 eV.", "The transition across r²SCAN+U's least direct gap, at a point near k = (0.94, 0, 0), is forbidden or nearly so: its Kane energy 2|p|²/m is under 0.01 eV. The first transition at that point whose mean Kane energy is 1 eV or more lies 1.62 eV higher.", "Up to 11 eV, the mean ε₂, smoothed, has 6 peaks, of which the lowest in energy and the most prominent are 0.79 at 4.3 eV, 4.1 at 5.4 eV, 4.1 at 6.4 eV and 5.0 at 7.2 eV.", "The remaining notes are on the crystal's structure and ground state.", "Another structure of this formula, one from the Materials Project in space group P-1, lies 30 meV per atom below the crystal."]}, "run_times": {"this_property": ["HSE06 single point with band energies (22 atoms, 4×4×4 k-mesh, bands at 2 k-points, spin-polarised): 50 s on 16 vCPUs (AMD EPYC).", "r²SCAN+U single point with independent-particle optics, 2 runs (22 atoms, 6×6×6 k-mesh, spin-polarised): 30 s (1 k-point for the optics, 49 empty bands) and 6.2 min (70 empty bands) on 4 vCPUs (AMD EPYC).", "Together these used 40 vCPU-minutes."]}}